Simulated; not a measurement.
{"material": "amorphous SiO₂/largely crystalline HfO₂ with an oxide layer of 50% La and 50% U", "family": "dipole layers between amorphous silica and largely crystalline hafnia", "design": {"dopant": "U", "codopant": "La", "share": 50}, "added_cations_1e14_per_cm2": {"La": 3.63, "U": 3.63}, "method": "Learned potentials made this structure. NEP89 quenched the two films, and PET-MAD relaxed them, and then, with every mass set to 25 u, melted the middle of the stack at 5000 K, held it at 3200 K for 4.5 ps, cooled it to 1400 K in 9 ps and then to 100 K, and relaxed it. r²SCAN at 500 eV (PAW, Γ point, dipole correction) then relaxed it for up to 12 steps, towards 0.12 eV/Å. Atoms tagged 0 stayed where the potentials put them, and those tagged 2 moved as one body. The undoped stacks' and crystalline oxides' values were calculated beforehand in the DFT code, with the same PAW files. A threshold shift is the vacuum step of a blank, which is the same stack with a layer of HfO₂, less this stack's.", "check_against_measurements": "This method missed its check: for six elements, differences between mean shifts were 0.32 V off, where 0.25 was allowed and predicting no change gives 0.44. That supports a large change's direction, and not its size. The other quantities are unchecked. No measured shift was compared for U.", "limits": "There is no silicon channel, gate metal or fixed charge, and the layer was put at the interface by hand. The potentials have no explicit long-range electrostatics. PET-MAD's energies favour large dipoles more than r²SCAN's do, so it probably exaggerates differences between layers. The slab's free faces can set its gap. The melt's height is fixed by an assumed volume for each oxide, which the added thickness mostly repeats.", "note": "This is one small glass. Its step scatters from glass to glass by 0.6 to 1.2 V, depending on the layer, so only the mean of many is a prediction. A state's shares are as the DFT code divides it among the atoms, and another division would give other shares.", "zero_of_the_shifts": "The blank only adds HfO₂ to HfO₂, which should shift nothing, yet its vacuum step lies 0.26 ± 0.05 V from that of the stack with no layer, for an unknown cause. So the zero of these shifts is unsure by about that much, and those from the blank were mostly more negative than the measured ones.", "threshold_shift_of_all_cells_V": {"mean": -0.339, "standard_error": 0.064, "cells": 125, "mean_from_the_stack_with_no_layer": -0.081}, "r2SCAN": {"vacuum_step_hafnia_less_silica_eV": -0.93, "slab_gap_eV": 1.978, "highest_filled_state_shares": {"O": 0.95, "Si": 0.0, "Hf": 0.03, "U": 0.01, "La": 0.01}, "lowest_empty_state_shares": {"O": 0.1, "Si": 0.0, "Hf": 0.0, "U": 0.89, "La": 0.0}, "threshold_shift_V": 0.476, "largest_force_left_eV_per_angstrom": 0.096, "dopants": {"La": {"effective_coordination_number": 5.01, "oxygen_bond_angstrom": 2.411, "share_of_its_oxygens_on_Si": 0.35, "share_of_its_oxygens_on_Hf": 0.35}, "U": {"effective_coordination_number": 5.27, "oxygen_bond_angstrom": 2.065, "share_of_its_oxygens_on_Si": 0.06, "share_of_its_oxygens_on_Hf": 0.47}}, "Si_O_Si_bridges": 45, "oxygens_on_one_Si": 6, "O_O_bonds": 0}, "structure_from_the_learned_potentials": {"cell_angstrom": [10.5, 10.5, 30.0], "elements": "O O Si Si Si O O O Si O O Si O O Si O Si O Si Si O O O O O Si O Si O O O O Si O Si Si O O Si O O O O Si O O O O O O Si O O Si O O O O O O Si O Si O Si Si O O O Si Si O O O O O O O Hf O O Hf O Hf O Hf Hf O Hf O Hf Hf O O Hf O O O Hf O O O O O O Hf O O Hf O O Hf O O Hf O Hf O Hf O Hf Hf Hf O Hf O Hf O O O Hf O O O O O O O O O Hf O O Hf O O O O O O O O O O O U O O La O O O U La O O U U La La", "tags": "11100011100110011011101000011110000000100010011110101111001111101011100022111121112122111221121122212221122111211111211112212211121212112211111211111111111111111111111111", "positions_angstrom": [[5.888, 5.438, 17.065], [9.708, 0.925, 10.475], [0.703, 6.127, 11.177], [5.177, 0.056, 6.928], [10.236, 8.836, 7.313], [8.065, 0.122, 8.627], [5.376, 3.78, 10.573], [1.608, 0.134, 10.658], [6.596, 0.968, 12.501], [1.141, 4.42, 7.707], [4.697, 5.555, 5.747], [1.68, 3.229, 11.834], [8.921, 8.243, 13.614], [2.021, 5.082, 5.342], [1.091, 3.98, 6.141], [1.473, 7.068, 12.204], [5.134, 6.233, 13.763], [6.965, 6.523, 6.89], [9.119, 10.103, 9.735], [4.808, 4.884, 9.537], [1.149, 6.276, 9.596], [5.476, 10.496, 8.49], [8.052, 6.708, 9.299], [4.266, 1.364, 6.528], [8.49, 2.088, 6.898], [3.159, 6.142, 5.873], [2.283, 10.496, 5.557], [5.24, 10.469, 10.063], [0.79, 4.559, 11.563], [2.058, 2.644, 10.325], [5.035, 6.37, 10.146], [9.384, 10.019, 6.517], [2.674, 8.983, 6.071], [4.204, 9.258, 6.648], [2.622, 1.268, 6.541], [8.585, 3.684, 6.554], [8.774, 4.814, 7.734], [2.877, 6.382, 7.46], [2.444, 1.187, 9.737], [6.706, 0.15, 6.321], [2.934, 7.616, 5.189], [1.292, 8.655, 6.902], [10.48, 10.031, 12.631], [8.154, 0.487, 7.048], [1.854, 2.555, 5.962], [8.624, 9.183, 10.983], [3.23, 4.696, 9.338], [4.68, 7.399, 12.651], [7.665, 4.8, 11.315], [9.471, 7.399, 7.121], [6.351, 3.977, 11.859], [7.084, 4.106, 5.963], [6.99, 7.267, 11.582], [0.39, 0.699, 11.582], [6.443, 0.594, 10.918], [5.037, 8.937, 10.557], [10.009, 3.853, 5.708], [5.543, 4.683, 8.11], [6.294, 1.749, 18.834], [9.595, 6.469, 11.412], [8.088, 6.31, 10.855], [5.585, 4.887, 12.959], [8.928, 9.458, 12.589], [2.164, 1.002, 8.1], [5.426, 7.528, 11.204], [2.068, 5.464, 8.523], [0.682, 2.047, 12.394], [3.949, 0.907, 10.205], [7.934, 0.18, 13.051], [8.352, 6.4, 7.753], [6.032, 5.204, 6.637], [10.206, 9.215, 8.894], [9.319, 3.309, 23.167], [1.814, 10.17, 22.548], [1.893, 1.611, 21.088], [6.414, 6.657, 14.646], [4.365, 3.396, 17.701], [8.168, 3.903, 15.772], [3.256, 8.57, 22.996], [9.806, 1.772, 21.282], [2.391, 5.089, 20.909], [8.739, 8.636, 19.537], [9.898, 8.653, 24.811], [5.846, 3.785, 21.758], [1.844, 1.575, 24.473], [3.025, 1.533, 22.81], [8.3, 2.002, 19.623], [5.035, 5.73, 21.939], [3.454, 5.0, 18.964], [4.073, 3.352, 22.962], [8.631, 1.39, 22.962], [0.52, 0.058, 20.826], [4.877, 3.878, 20.082], [6.755, 4.726, 23.707], [5.827, 10.37, 21.793], [2.118, 6.793, 19.079], [9.71, 7.003, 22.926], [7.157, 7.716, 24.738], [5.881, 6.59, 23.786], [10.266, 9.754, 16.682], [9.824, 10.144, 22.671], [1.449, 3.525, 22.673], [1.925, 8.621, 24.626], [7.076, 1.775, 21.585], [5.082, 9.24, 20.119], [0.57, 6.896, 24.386], [1.668, 6.785, 22.688], [10.125, 5.007, 17.526], [5.939, 7.365, 20.724], [10.218, 5.289, 20.982], [1.837, 5.0, 24.696], [4.278, 1.92, 19.16], [2.606, 10.171, 15.258], [5.34, 0.513, 13.364], [1.757, 10.447, 17.051], [9.239, 0.129, 19.583], [8.664, 5.213, 22.928], [6.915, 1.195, 16.141], [1.005, 3.403, 20.64], [2.787, 3.498, 12.941], [1.018, 6.928, 20.739], [2.968, 5.146, 22.987], [0.456, 3.358, 24.367], [7.592, 3.922, 18.473], [8.327, 8.513, 23.333], [9.84, 1.393, 24.655], [3.373, 8.573, 19.031], [10.415, 8.594, 20.816], [9.877, 3.32, 19.382], [7.324, 10.306, 23.331], [0.976, 6.633, 17.282], [9.86, 5.184, 24.708], [4.561, 1.363, 21.12], [5.341, 8.361, 22.549], [7.374, 6.842, 22.321], [2.813, 8.209, 21.042], [3.886, 6.736, 24.048], [4.252, 10.494, 23.234], [8.293, 6.834, 16.52], [4.609, 6.761, 19.311], [8.952, 5.244, 19.302], [7.713, 4.406, 21.118], [2.396, 3.212, 19.216], [0.632, 10.243, 24.261], [3.678, 0.419, 17.872], [7.461, 9.025, 21.069], [9.51, 1.41, 15.204], [5.228, 2.945, 15.401], [3.755, 6.097, 14.598], [7.494, 6.863, 19.436], [1.265, 1.984, 16.75], [7.752, 9.167, 17.868], [1.687, 9.986, 19.214], [2.443, 5.276, 17.144], [8.892, 1.748, 17.608], [6.382, 3.409, 16.894], [6.9, 9.196, 15.526], [0.407, 4.119, 15.012], [4.91, 0.112, 15.506], [0.577, 6.936, 15.33], [6.826, 2.59, 12.511], [4.888, 8.357, 17.142], [8.479, 10.485, 16.242], [9.047, 6.146, 14.372], [10.052, 7.05, 18.925], [2.17, 8.391, 17.201], [10.035, 3.074, 16.407], [6.538, 7.454, 16.801], [2.151, 8.017, 14.097], [2.946, 3.91, 15.177]]}, "structure_after_r2SCAN": {"cell_angstrom": [10.5, 10.5, 30.0], "elements": "O O Si Si Si O O O Si O O Si O O Si O Si O Si Si O O O O O Si O Si O O O O Si O Si Si O O Si O O O O Si O O O O O O Si O O Si O O O O O O Si O Si O Si Si O O O Si Si O O O O O O O Hf O O Hf O Hf O Hf Hf O Hf O Hf Hf O O Hf O O O Hf O O O O O O Hf O O Hf O O Hf O O Hf O Hf O Hf O Hf Hf Hf O Hf O Hf O O O Hf O O O O O O O O O Hf O O Hf O O O O O O O O O O O U O O La O O O U La O O U U La La", "tags": "11100011100110011011101000011110000000100010011110101111001111101011100022111121112122111221121122212221122111211111211112212211121212112211111211111111111111111111111111", "positions_angstrom": [[5.776, 5.497, 16.931], [9.741, 0.94, 10.437], [0.67, 6.164, 11.113], [5.177, 0.056, 6.928], [10.236, 8.836, 7.313], [8.065, 0.122, 8.627], [5.411, 3.82, 10.534], [1.65, 0.162, 10.68], [6.586, 1.036, 12.44], [1.141, 4.42, 7.707], [4.697, 5.555, 5.747], [1.622, 3.279, 11.746], [8.86, 8.334, 13.619], [2.021, 5.082, 5.342], [1.091, 3.98, 6.141], [1.492, 7.104, 12.089], [5.056, 6.259, 13.673], [6.965, 6.523, 6.89], [9.131, 10.12, 9.718], [4.808, 4.925, 9.524], [1.105, 6.297, 9.536], [5.476, 10.496, 8.49], [8.039, 6.728, 9.288], [4.266, 1.364, 6.528], [8.49, 2.088, 6.898], [3.159, 6.142, 5.873], [2.283, 10.496, 5.557], [5.227, 10.541, 10.054], [0.703, 4.595, 11.501], [1.973, 2.678, 10.245], [5.042, 6.43, 10.087], [9.384, 10.019, 6.517], [2.674, 8.983, 6.071], [4.204, 9.258, 6.648], [2.622, 1.268, 6.541], [8.585, 3.684, 6.554], [8.774, 4.814, 7.734], [2.877, 6.382, 7.46], [2.44, 1.223, 9.721], [6.706, 0.15, 6.321], [2.934, 7.616, 5.189], [1.292, 8.655, 6.902], [10.464, 10.068, 12.609], [8.154, 0.487, 7.048], [1.854, 2.555, 5.962], [8.609, 9.219, 10.966], [3.223, 4.731, 9.376], [4.625, 7.438, 12.581], [7.674, 4.881, 11.364], [9.471, 7.399, 7.121], [6.351, 4.022, 11.833], [7.084, 4.106, 5.963], [6.962, 7.344, 11.547], [0.405, 0.729, 11.562], [6.465, 0.666, 10.859], [4.99, 9.019, 10.566], [10.009, 3.853, 5.708], [5.543, 4.683, 8.11], [6.219, 1.843, 18.568], [9.577, 6.555, 11.403], [8.068, 6.38, 10.847], [5.53, 4.925, 12.888], [8.906, 9.511, 12.558], [2.164, 1.002, 8.1], [5.4, 7.594, 11.152], [2.068, 5.464, 8.523], [0.666, 2.091, 12.36], [3.961, 1.014, 10.178], [7.912, 0.24, 13.016], [8.352, 6.4, 7.753], [6.032, 5.204, 6.637], [10.206, 9.215, 8.894], [9.247, 3.377, 22.896], [1.741, 10.238, 22.277], [1.817, 1.677, 20.818], [6.339, 6.707, 14.545], [4.288, 3.393, 17.377], [8.119, 3.976, 15.508], [3.184, 8.638, 22.726], [9.735, 1.868, 21.022], [2.337, 5.164, 20.617], [8.69, 8.721, 19.302], [9.826, 8.722, 24.541], [5.782, 3.842, 21.49], [1.772, 1.643, 24.202], [2.953, 1.602, 22.539], [8.242, 2.086, 19.383], [4.967, 5.798, 21.663], [3.435, 5.09, 18.702], [4.001, 3.42, 22.692], [8.558, 1.459, 22.691], [0.442, 0.134, 20.575], [4.848, 3.944, 19.79], [6.682, 4.794, 23.436], [5.756, 10.431, 21.538], [2.084, 6.884, 18.814], [9.638, 7.072, 22.655], [7.084, 7.785, 24.467], [5.809, 6.658, 23.516], [10.195, 9.805, 16.437], [9.752, 10.213, 22.401], [1.376, 3.594, 22.402], [1.853, 8.69, 24.356], [6.993, 1.868, 21.331], [5.041, 9.318, 19.843], [0.498, 6.964, 24.116], [1.595, 6.854, 22.417], [10.055, 5.101, 17.264], [5.87, 7.433, 20.473], [10.168, 5.357, 20.693], [1.764, 5.069, 24.425], [4.186, 1.984, 18.925], [2.524, 10.295, 15.043], [5.289, 0.569, 13.229], [1.646, 10.519, 16.817], [9.165, 0.197, 19.369], [8.591, 5.282, 22.657], [6.846, 1.26, 15.875], [0.958, 3.477, 20.365], [2.776, 3.568, 12.792], [0.973, 7.009, 20.468], [2.895, 5.214, 22.717], [0.384, 3.426, 24.096], [7.594, 3.952, 18.178], [8.254, 8.581, 23.062], [9.768, 1.461, 24.384], [3.332, 8.674, 18.752], [10.356, 8.66, 20.573], [9.855, 3.372, 19.071], [7.251, 10.375, 23.06], [0.922, 6.699, 17.059], [9.788, 5.252, 24.437], [4.483, 1.433, 20.864], [5.268, 8.43, 22.279], [7.301, 6.908, 22.052], [2.766, 8.288, 20.772], [3.814, 6.805, 23.777], [4.179, 10.562, 22.964], [8.216, 6.894, 16.368], [4.563, 6.849, 19.046], [8.889, 5.33, 19.034], [7.657, 4.467, 20.821], [2.394, 3.261, 18.975], [0.56, 10.311, 23.99], [3.6, 0.421, 17.674], [7.396, 9.086, 20.818], [9.448, 1.486, 14.992], [5.254, 3.128, 15.104], [3.686, 6.117, 14.502], [7.434, 6.944, 19.164], [1.228, 2.074, 16.517], [7.717, 9.269, 17.612], [1.583, 10.038, 18.949], [2.369, 5.314, 16.932], [8.824, 1.733, 17.375], [6.319, 3.464, 16.652], [6.801, 9.234, 15.325], [0.321, 4.129, 14.856], [4.827, 0.133, 15.359], [0.513, 6.95, 15.113], [6.851, 2.648, 12.484], [4.786, 8.42, 16.884], [8.404, 10.507, 15.932], [9.007, 6.132, 14.211], [10.0, 7.13, 18.673], [2.098, 8.463, 16.909], [9.942, 3.119, 16.251], [6.462, 7.502, 16.638], [2.14, 8.086, 13.97], [2.875, 3.9, 15.037]]}, "run_times": ["melt and quench of 2 cells with the learned potential PET-MAD, 64 runs (170 atoms): 2,102 to 7,234 s each on 4 vCPUs (AMD EPYC, Intel Xeon).", "r²SCAN relaxation, 128 runs (170 atoms): 391 to 4,549 s each on 16 vCPUs (AMD EPYC, Intel Xeon).", "HSE06 single point, 4 runs (170 atoms): 601 to 2,364 s each on 16 vCPUs (AMD EPYC, Intel Xeon)."]}